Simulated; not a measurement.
{"what": "The passage of one Ir atom through monolayer 1H-NbS₂ with no defect.", "series": ["Metals through monolayer 1H-NbS₂ with no defect (the metal changes)", "Ir through openings in monolayer 1H-NbS₂ (the opening changes)", "Ir through sheets with no defect (the sheet changes)"], "method": "Plane-wave PAW DFT in our DFT code, with a smooth cutoff about 570 eV, Gaussian smearing of 0.1 eV, a dipole correction and a search for lower electronic states at each minimum and top. Structures, and every value that names no other method, are from rev-vdW-DF2 on a shifted 2×2 k-mesh, at its own lattice constant. The values of r²SCAN+rVV10, RPBE are single points at those structures, and not their own minima or saddles. RPBE has no dispersion. In our tests r²SCAN+rVV10 made cells of this sheet magnetic with no guest, which is probably false and makes that method's values noisy. Each value under energies includes the change that rev-vdW-DF2 gave on a shifted 4×4 k-mesh. The periodic cell is neutral, with one guest, and the sheet free-standing, with no substrate, metal film or field. Energies are static, with no zero-point or thermal terms, and with collinear spin and no spin–orbit coupling.", "search": "The learned potential PET-MAD-S 1.6 proposed the structures: it dropped the atom on up to ten spots of each face (or of one, where they're alike) and put it at 16 random places in the sheet, all within 2.5 Å of the cell's middle, and relaxed 15 ways through, of which 3 had their minima relaxed in DFT. The minima and tops given here were then relaxed in rev-vdW-DF2, with every atom free and the cell fixed, the tops by a climbing elastic band. The atom was also dropped on any of the usual sites that those lacked in rev-vdW-DF2 itself. The path is the lowest over all those hops, which may be joined through copies by symmetry. Hops that looked far lower than the highest weren't climbed. No path was tried on which the atom stays behind in place of one of the sheet's, so a lower route may exist.", "lab_check": "The barriers are unchecked, as we found no measured one for a metal's passage through a known opening. Against related measurements, mostly on supported sheets or bulk crystals, r²SCAN+rVV10 missed two of our marks. Taking a top under the free atom's energy plus 0.3 eV as passable, it gave 4 of 5 reported outcomes (3 of them inferred with DFT's help), but not the only one that was blocked, Au at bilayer silica. For K on graphene it gave a binding 46% (0.46 eV) stronger, and a height just over 7% lower, than those on graphite, against marks of 25% and 7%. It met our marks on 6 bond lengths in graphene's holes (1.2% off on average; 4 are EXAFS fits of N-doped carbon powders) and on adatoms' sites and magnetism (5 of 6 right, but not Co's site).", "known_errors": "The search can miss a lower path or minimum. A second one, with other random starts and twice the effort, moved 5 of 58 random cases' barriers by over 0.1 eV: one down by 0.4 eV (53%), and four up by 8 to 14%. Another learned potential led DFT to a barrier over 0.1 eV lower in 2 of 27 (by 4 to 5%), and to such a deeper minimum in 1 of 28 (by 7% of its binding). Cells about twice as large moved 10 barriers by 0.05 eV on average (1.5% of their mean, but 45% of the smallest), and their binding energies by up to 7%, though the cases that depend most on the k-mesh weren't among them. In 4 cases VASP, on the same structures, differed by up to 0.02 eV in the barrier (at most 8%) and up to 0.13 eV in the binding energy (29% of that one).", "definitions": "A minimum counts if the guest has pulled none of the sheet's atoms from its place, or else only where no other was found. A landing is the lowest such one that an atom dropped from that side relaxed into, which can lie within the sheet, or at which the proposed paths stopped at over 2.1 Å from the middle on that side, if the way from there has the same top. A barrier is the path's top over that landing, so it leaves out the energy to get away again afterwards. The binding energy is the free atom's and the empty sheet's, less that of the deepest minimum that counts, which needn't lie on the path. A height is over the sheet's middle plane, as that lies about the atom. The solid metal is fcc Ir.", "empty_sheet": {"cell": "Nb16S32", "unstrained_lattice_constant_A": 3.332, "faces_are_alike": true, "widest_straight_channel_radius_to_the_nuclei_A": 1.91, "cell_moment_muB": {"rev-vdW-DF2": 0.0, "r²SCAN+rVV10": 0.0, "RPBE": 0.03}, "work_function_of_the_upper_face_eV": 6.26}, "free_atom_moment_muB": {"rev-vdW-DF2": 3.0, "r²SCAN+rVV10": 3.0, "RPBE": 3.0}, "outcome": "A trap lies on the path, out of which the atom has to climb about 2.5 eV in rev-vdW-DF2, more than the barrier from above.", "energies": {"barrier_from_above_eV": {"rev-vdW-DF2": 1.97, "r²SCAN+rVV10": 2.21, "RPBE": 2.14}, "binding_energy_eV": {"rev-vdW-DF2": 6.87, "r²SCAN+rVV10": 6.32, "RPBE": 5.74}, "top_over_the_free_atom_eV": {"rev-vdW-DF2": -3.95, "r²SCAN+rVV10": -3.07, "RPBE": -2.57}, "top_over_the_deepest_minimum_eV": {"rev-vdW-DF2": 2.92, "r²SCAN+rVV10": 3.25, "RPBE": 3.17}, "deepest_minimum_over_the_solid_metal_eV": {"rev-vdW-DF2": 0.84}, "top_over_the_solid_metal_eV": {"rev-vdW-DF2": 3.76}}, "landing_from_above": {"nearest_neighbours_A": {"S": [2.24, 2.24, 2.24], "Nb": [2.69, 2.69, 2.69]}, "guest_hirshfeld_moment_muB": 0.0, "guest_bader_charge_e": -0.15, "largest_move_of_a_sheet_atom_A": 0.41, "cell_moment_muB": {"rev-vdW-DF2": 0.0, "r²SCAN+rVV10": 1.01, "RPBE": 1.05}, "work_function_of_the_upper_face_eV": 5.97}, "top_of_the_path": {"nearest_neighbours_A": {"S": [2.29, 2.31, 2.45, 2.46], "Nb": [2.32, 2.69, 2.78, 3.21]}, "guest_hirshfeld_moment_muB": 0.0, "guest_bader_charge_e": -0.06, "sheet_bonds_opened": ["Nb–S from 2.49 to 3.99 Å", "Nb–S from 2.49 to 3.74 Å", "Nb–S from 2.48 to 3.29 Å"], "sheet_bonds_made": ["Nb–S from 4.14 to 2.79 Å"], "largest_move_of_a_sheet_atom_A": 1.43, "cell_moment_muB": {"rev-vdW-DF2": 0.0, "r²SCAN+rVV10": 0.17, "RPBE": 0.0}, "work_function_of_the_upper_face_eV": 6.09, "energy_of_bending_the_sheet_alone_eV": 5.26}, "structures": {"about": "Cartesian positions in Å, from rev-vdW-DF2, of the guest and of 24 of the sheet's atoms about its way.", "cell": [[13.329, 0.0, 0.0], [-6.664, 11.543, 0.0], [0.0, 0.0, 17.0]], "empty": ["Nb 0.02 1.92 0.00", "S 1.66 0.96 1.58", "S 1.66 0.96 -1.58", "Nb -1.67 4.81 0.00", "S -0.01 3.85 1.56", "S -0.01 3.85 -1.56", "Nb 1.66 -0.95 0.00", "S 3.32 -1.92 1.56", "S 3.32 -1.92 -1.56", "Nb 3.31 1.93 0.00", "Nb 1.68 4.79 0.00", "S 3.33 3.85 1.57", "S 3.33 3.85 -1.57", "S -3.34 -1.92 1.56", "S -3.34 -1.92 -1.56", "Nb -3.35 1.93 0.00", "S -1.67 0.96 1.55", "S -1.67 0.96 -1.55", "S -3.33 3.85 1.58", "S -3.33 3.85 -1.58", "Nb -0.02 -3.84 0.00", "Nb -1.66 -0.98 0.00", "S 0.00 -1.92 1.57", "S 0.00 -1.92 -1.57"], "landing_from_above": ["Ir 0.00 0.00 1.82", "Nb 0.00 2.04 0.07", "S 1.94 1.12 1.82", "S 1.63 0.94 -1.45", "Nb -1.65 4.80 -0.02", "S 0.00 3.91 1.60", "S 0.00 3.83 -1.59", "Nb 1.77 -1.03 0.07", "S 3.39 -1.96 1.61", "S 3.32 -1.92 -1.59", "Nb 3.34 1.93 -0.02", "Nb 1.66 4.79 -0.02", "S 3.38 3.89 1.51", "S 3.31 3.84 -1.61", "S -3.39 -1.96 1.60", "S -3.32 -1.92 -1.59", "Nb -3.33 1.92 -0.02", "S -1.95 1.12 1.82", "S -1.63 0.94 -1.46", "S -3.38 3.89 1.50", "S -3.31 3.84 -1.60", "Nb 0.00 -3.85 -0.02", "Nb -1.77 -1.02 0.07", "S 0.00 -2.24 1.81", "S 0.00 -1.88 -1.46"], "top_of_the_path": ["Ir -0.24 0.93 -0.20", "Nb 0.79 2.96 -0.60", "S 1.58 1.00 1.44", "S 1.74 0.84 -1.66", "Nb -1.71 4.86 -0.14", "S 0.07 3.98 1.40", "S -0.25 4.23 -2.16", "Nb 1.68 -1.06 0.03", "S 3.31 -1.96 1.62", "S 3.33 -1.97 -1.51", "Nb 3.47 1.95 0.06", "Nb 1.92 5.20 0.11", "S 3.37 3.84 1.66", "S 3.26 3.84 -1.55", "S -3.42 -1.97 1.68", "S -3.45 -2.04 -1.53", "Nb -3.32 1.81 -0.07", "S -1.77 0.77 1.52", "S -1.94 0.66 -1.73", "S -3.21 3.78 1.48", "S -3.35 3.79 -1.61", "Nb 0.00 -3.91 0.08", "Nb -1.82 -1.24 0.03", "S -0.03 -1.99 1.62", "S -0.03 -2.03 -1.53"]}, "run_times": ["relaxation with rev-vdW-DF2 in our DFT code (3 atoms): 11 s on 8 vCPUs (AMD EPYC).", "starting structures, relaxed by the learned potential PET-MAD-S 1.6 (48 atoms): 43 s on 4 vCPUs (AMD EPYC).", "rev-vdW-DF2 relaxations in our DFT code, with searches for lower electronic states, 14 runs (48 to 49 atoms): 61 to 499 s each on 16 vCPUs (AMD EPYC).", "a search for resting places and paths, by the learned potential PET-MAD-S 1.6 (49 atoms): 1,150 s on 8 vCPUs (AMD EPYC).", "rev-vdW-DF2 climbing elastic band in our DFT code, with a search for lower electronic states at its top, 3 runs (49 atoms): 419 to 1,010 s each on 16 vCPUs (AMD EPYC, Intel Xeon).", "single points in our DFT code, with searches for lower electronic states, by rev-vdW-DF2, r²SCAN+rVV10, RPBE, 5 runs (1 to 49 atoms): 171 to 2,146 s each on 16 vCPUs (AMD EPYC).", "single points in our DFT code, with searches for lower electronic states, by rev-vdW-DF2 (48 atoms): 191 s on 16 vCPUs (AMD EPYC).", "rev-vdW-DF2 relaxation of the solid metal in our DFT code (1 atoms): 10 s on 8 vCPUs (AMD EPYC)."]}